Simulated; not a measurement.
{"formula": "Ba6Fe25S27", "space_group": "P-4m2", "property": "vacancy", "of": {"defect": "Fe vacancy", "site": ["Fe", "8l", 0.3756, 0.3758, 0.6243], "charge": 0}, "method": {"name": "r²SCAN supercell, relaxed in a fixed cell", "program": "dft", "known_error": "In 25 pure metals the vacancy's energy was 0.3 eV from the measured one on average and up to 1.1 eV off, and five vacancies other than O's in compounds with a gap were 0.2 to 1.1 eV too low; no alloy or metallic compound was checked, and of magnetic compounds only two oxides, whose O vacancies were 0.3 and 0.9 eV too high."}, "notes": ["It is in a ferrimagnetic supercell of 116 atoms that repeats every 14.6 Å.", "Only the neutral defect was calculated, though in a crystal with a gap a charged one may cost less.", "An element's sites are numbered in the order in which the structure lists them.", "The remaining notes are on the crystal's structure and ground state.", "r²SCAN's large moments can open a gap in a chalcogenide or pnictide of Fe, Co or Ni that is really a metal, as FeSe is, though a real gap may also be over twice as wide.", "r²SCAN can choose the wrong magnetic order, or give one to a crystal that really has none.", "r²SCAN puts the magnetic metals Cr, Fe and Co too low in energy beside many of their compounds, so this crystal's energy above the hull may be too high."], "caution": "The crystal's structure or ground state is in some doubt; see the notes after the results.", "values": {"formation_energy_with_its_atom_put_in_its_element_eV": -0.22, "the_same_with_no_atom_moved_eV": 0.03, "element_as": "ferromagnetic bcc Fe (space group Im-3m)", "change_of_net_moment_muB": -2.0}, "structure": {"cell": {"a": 10.348, "c": 10.442}, "sites": [["Ba", "2e", 0, 0, 0.2006], ["Ba", "4j", 0.3038, 0, 0.4999], ["Fe", "1b", 0.5, 0.5, 0], ["Fe", "8l", 0.1279, 0.371, 0.1327], ["Fe", "8l", 0.1275, 0.3735, 0.8701], ["Fe", "8l", 0.3756, 0.3758, 0.6243], ["S", "1d", 0, 0, 0.5], ["S", "2f", 0.5, 0.5, 0.2294], ["S", "2g", 0, 0.5, 0.2655], ["S", "2g", 0, 0.5, 0.735], ["S", "4j", 0.2447, 0, 0.9993], ["S", "4k", 0.2322, 0.5, 0.5001], ["S", "4k", 0.2558, 0.5, 0.0017], ["S", "8l", 0.2283, 0.229, 0.7288]], "relaxed_in": "r²SCAN", "starting_structure": "a measured one from the Crystallography Open Database"}, "ground_state": {"method": "r²SCAN", "program": "dft", "energy_above_hull_meV_per_atom": 34, "magnetic_order": "ferrimagnetic"}, "notes_on_the_results": {"notes": ["Of the sites that DFT relaxed, the cheapest is Fe4. Since its energy is below zero, the perfect crystal would give up some Fe to the element.", "Relaxing moves the nearest atoms: 4 S by between 0.09 Å inwards and 0.22 Å outwards; 3 Fe by 0.02 Å inwards on average.", "The crystal's gap in r²SCAN is 0.18 eV, and the vacancy leaves no level deep in it, and no free electrons or holes.", "A learned potential (PET-OMat) gave DFT its first guesses, and looked for other minima only at other sites. 21 further starting structures for DFT, on three of the sites, had a new bond between two of the vacancy's anions, or one anion moved into the empty site. Those gave no clearly lower form. Also relaxed: Fe3, 0.18 eV higher (its largest move is S's 0.22 Å); Fe1 from a starting structure with bonded anions, 0.22 eV higher (its largest move is S's 0.16 Å); Fe1 from its first guess, 0.24 eV higher (its largest move is S's 0.15 Å and its highest filled level lies about 0.1 eV above the valence band); Fe2, 0.26 eV higher; Fe1 from a pushed guess, 0.88 eV higher.", "The remaining notes are on the crystal's structure and ground state.", "Its volume ends 5% larger than in the measured structure from which it began, which is beyond the usual error.", "The crystal's structure is within 0.1 Å of space group P4/mmm.", "The crystal's relaxation began in space group Pm-3m with 58 atoms in the primitive cell, and didn't keep that symmetry."]}, "run_times": {"this_property": ["The learned potential PET-OMat, relaxations of a supercell with a vacancy (115 atoms, 4 defect positions): 2.5 min on 16 vCPUs (AMD EPYC).", "r²SCAN relaxation in a fixed cell, 27 runs (2×2×2 k-mesh, spin-polarised): from 2.7 min (115 atoms, 8 steps) to 13 min (115 atoms, 19 steps) on 16 vCPUs, summing to 3.6 h.", "r²SCAN single point, 33 runs (spin-polarised): from 39 s (58 atoms, 16 k-points) to 9.0 min (115 atoms, 3×3×3 k-mesh) on 16 vCPUs, summing to 94 min.", "Together these used 83 vCPU-hours.", "Its runs, timed or not, include those on the perfect crystal, but not any shared ones behind its element's energy."]}}